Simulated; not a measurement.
{"formula": "RbCO2N5", "space_group": "Cc", "property": "Bader charges", "method": {"name": "r²SCAN, with Bader's analysis of the density", "program": "our DFT code", "known_error": "In our tests on over 100 crystals, our DFT code's and VASP's mean charges of an element differed by 0.01 e in the median, and by about 0.3 e at most, in perchlorates, where our DFT code's match a calculation with all the electrons."}, "notes": ["Sites are numbered by element in the order of the structure's list, and are given only where an element's atoms differ by 0.05 e or more.", "A Bader charge is not an oxidation state: in a salt it's usually smaller, and in an alloy it also counts how the atoms share the space.", "Our own script averages the atoms' charges, and gives any maximum of the density on a bond between two like atoms of a non-metal or metalloid to those atoms.", "The remaining notes are on the crystal's structure and ground state.", "The gap in r²SCAN is typically 20 to 30% too narrow, by our tests."], "values": {"mean_charges_e": {"Rb": 0.91, "C": 1.43, "O": -0.5, "N": -0.27}, "charges_of_unlike_sites_e": {"N1": -0.14, "N2": -0.7, "N3": -0.14, "N4": 0.34, "N5": -0.7}, "mean_basin_volumes_Å3": {"Rb": 27.4, "C": 6.0, "O": 16.3, "N": 13.1}}, "structure": {"cell": {"a": 12.038, "b": 5.159, "c": 8.805, "beta": 93.95}, "sites": [["Rb", "4a", 0, 0.0562, 0], ["C", "4a", 0.2489, 0.263, 0.7807], ["O", "4a", 0.2253, 0.0967, 0.4252], ["O", "4a", 0.3926, 0.0491, 0.9061], ["N", "4a", 0.1396, 0.4981, 0.1514], ["N", "4a", 0.1413, 0.2935, 0.7396], ["N", "4a", 0.2429, 0.4096, 0.1416], ["N", "4a", 0.2911, 0.0585, 0.8769], ["N", "4a", 0.314, 0.4417, 0.7235]], "relaxed_in": "r²SCAN", "starting_structure": "a measured one from the Crystallography Open Database"}, "ground_state": {"method": "r²SCAN", "program": "our DFT code", "energy_above_hull_meV_per_atom": 626, "magnetic_order": "none"}, "notes_on_the_results": {"notes": ["The basins leave out 4% of the cell, where the density is under 0.001 electrons per bohr³."]}, "run_times": {"this_property": ["Our DFT code, r²SCAN single point with Bader charges (18 atoms, 162 k-points): 13 s on 16 vCPUs (AMD EPYC)."]}}